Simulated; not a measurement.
{"defect": "interstitial H", "place": "0.6 Å into the amorphous Al₂O₃ from interface 1, the upper cation-terminated (001) face of In₀.₅Ga₀.₅As under Al₂O₃", "stack": "Al₂O₃ on cation-terminated In₀.₅Ga₀.₅As(001)", "series": ["interstitial H in a stack of Al₂O₃ on cation-terminated In₀.₅Ga₀.₅As(001), by its depth at interface 1, the upper cation-terminated (001) face of In₀.₅Ga₀.₅As under Al₂O₃"], "model": "The clean cell has 262 atoms and is 11.8 × 11.7 Å in the plane. It repeats 19 Å of In₀.₅Ga₀.₅As and 13 Å of amorphous Al₂O₃, with no vacuum. The cell is a periodic stack of 19 Å of In₀.₅Ga₀.₅As(001), at its own r²SCAN lattice in the plane, and 13 Å of amorphous Al₂O₃, of about 3.2 g/cm³. The alloy is ordered, with In and Ga in alternate planes that are normal to the interface. The channel's two faces have 19 In–O, 14 Ga–O and 2 Ga–H bonds. The film has just enough oxygen to close every shell. The learned potentials NEP89 and PET-MAD melted the film and cooled it over about 140 ps, with restraints that kept the faces' chosen bonds, the layers and a small dipole, and kept it from crystallising. It was chosen from several such quenches for a clean gap and a weak field in the channel, in r²SCAN. r²SCAN made and undid 12 defects in it, to let it settle, and relaxed its atoms and its period. A real interface has many local structures, and this is only one model. The disorder of so small a cell leaves a built-in field of about 0.5 V/nm in the film, in HSE06, which shifts its levels with depth.", "method": "Plane-wave PAW DFT in our DFT code, with waves that fade out about a cutoff of 510 eV and end at 561, the one k-point (¼, ¼, ¼) and 0.01 eV of Gaussian smearing. The meta-GGA r²SCAN and the screened hybrid HSE06 each relaxed all the atoms, at a fixed lattice. The learned potential PET-MAD, which knows no charge, relaxed 116 starts near this site and proposed 32 forms. Rough neutral single points, and then the relaxed states' orbitals, suggested which charges could be stable with the Fermi level between about -1.6 and 2.5 eV on HSE06's scale below. No charge past ±4 was tried, nor past ±2 in a cell that differs from the clean one only by an O atom or an added H. r²SCAN relaxed the likeliest forms, and some that were built by rule, with the charge +1, 0 or −1. In each charge that it held, it also relaxed any new form among the lowest two that another learned potential found from those forms and 32 or more distortions. That search had two rounds, whose starts and forms are counted together, repeats included. The second had more and other distortions, and handed up to twice as many forms to r²SCAN. HSE06 relaxed the lowest of them and further starts, with the charge +1, 0 or −1. Each charge's lowest state was then solved again, in every functional, with a free spin and a search for lower electronic states. A charge counts only if it stays at the defect. Its periodic images are removed by this study's own solution of Komsa and Pasquarello's model, with a Gaussian charge and a fitted dipole between layers of calculated permittivity, lined up at the far atoms. As a check, HSE06 relaxed each state again in a cell of twice the area, without that search. A layer's band edges are calculated apart, in the same functional on a k-mesh, and lined up by the potential at its inner atoms. They are the bulk material's, and lack a thin layer's confinement, though a monolayer's are those of the lone sheet. A crystal's have r²SCAN's shift from spin–orbit coupling, which nothing else has, and a glass's lie in the tails of its bands. No energy has vibrations or temperature.", "known_errors": "Against 10 measured levels of dangling bonds at Si and SiC under SiO₂, HSE06 was 0.58 eV off on average (28% of the gap). That failed our check, as it did no better between like cases than predicting no change. On Si its +1/0 levels were on average 0.31 eV too low (28%), and its 0/−1 levels 0.13 eV too high (12%). On SiC those of a C adatom over a second-layer C, which may not be the measured centre, were 2.01 eV too high (62%). Against 46 measured levels of main-group defects in bulk crystals, placed in the middle of such stacks' channels, HSE06 gave a value for 43, and was 0.13 eV off on average (7% of the gap). That missed our marks, but beat predicting no change between like cases. Against 24 measured levels of transition metals placed likewise, HSE06 was 0.18 eV off on average (13% of the gap). That passed our check. Against 9 measured levels in insulators, which are less surely assigned, HSE06 gave a value for 7, and was 0.54 eV off on average (8% of the insulator's calculated gap), mostly too low. That missed our marks, but beat predicting no change between like cases. Against 36 measured valence offsets at insulators, HSE06 was 0.73 eV off on average (36% of their size), mostly too low. That missed our marks, but beat predicting no change between like cases. HSE06's isotropic hyperfine couplings were a median of 22% from 9 measured ones. That missed our marks, but beat predicting no change between like cases. This stack's HSE06 barrier for holes from In₀.₅Ga₀.₅As into amorphous Al₂O₃, as a mean over its interfaces, is 0.50 eV (19%) under one laboratory's measurement. This stack's HSE06 barrier for electrons from the valence edge of In₀.₅Ga₀.₅As into amorphous Al₂O₃, as a mean over its interfaces, is 0.08 eV (2%) under the median of 2 laboratories' measurements. A 4×4 k-mesh moved r²SCAN's formation energies of seven defects by up to 0.03 eV (about 1%) in a stack on Si that is 12 Å wide, and a Si vacancy's by 0.18 eV (about 5%) in one of 11 Å. The search for forms had one round unless the method says two, and it can miss a lower one, above all in a glass. After one round, a harder search put some charge over 0.1 eV lower in r²SCAN in 18 of 70 random defects, by 0.55 eV on average (19% of those formation energies) and up to 1.3. After two, a third round did so in 8 of 50 others, by 0.47 eV on average (23% of those formation energies) and up to 1.0. A state with fewer than two unpaired electrons had our DFT code's light search for lower electronic states, and its standard one lowered none of 180 such states. In 139 defects, VASP's r²SCAN levels on the same structures differed by 0.02 eV on average (0.8% of the first layer's HSE06 gap).", "notes": ["In HSE06 these atoms have left their sites in the clean stack, by up to 3.0 Å: in charge −1, O106. The energies and levels of such a charge include that rearrangement.", "In HSE06's charge 0 and −1 the H is no atom or hydride, but still a proton on an anion, and each electron beyond charge +1 lies on the stack's own atoms beside it.", "In a cell of twice the area, charge 0 relaxed to other bonds, which is part of its change there.", "The defect may have further levels in its own layer's wider gap, since a charge whose orbital lies in the bands of In₀.₅Ga₀.₅As can't be kept on it here.", "At a level outside the gap of In₀.₅Ga₀.₅As, one of the two charges would in time give its carrier to those bands. It stays at the defect here, since this thin cell's gap is wider or its own atoms hold it."], "conventions": "Edges, levels and orbitals count from each functional's own valence edge of In₀.₅Ga₀.₅As, where that layer comes nearest to the defect. A formation energy has the Fermi level there, and exchanges atoms with H₂ molecules. Atoms keep their numbers in the clean stack. The near atoms' places count from the defect's centre, with z across the layers. Each is at its periodic image nearest that, so a bond may cross the cell's edge. An IAO charge is an atom's charge in our DFT code's intrinsic atomic orbitals. A distortion includes any shift of whole layers against each other, which so small a cell can exaggerate.", "band_edges_eV": {"HSE06": {"In₀.₅Ga₀.₅As": {"valence": 0.0, "conduction": 0.52}, "amorphous Al₂O₃": {"valence": -2.33, "conduction": 3.1}}, "HISS": {"In₀.₅Ga₀.₅As": {"valence": 0.0, "conduction": 0.84}, "amorphous Al₂O₃": {"valence": -2.84, "conduction": 3.67}}, "TASK": {"In₀.₅Ga₀.₅As": {"valence": 0.0, "conduction": 0.83}, "amorphous Al₂O₃": {"valence": -1.87, "conduction": 4.25}}, "r²SCAN": {"In₀.₅Ga₀.₅As": {"valence": 0.0, "conduction": 0.19}, "amorphous Al₂O₃": {"valence": -1.71, "conduction": 2.66}}, "G₀W₀ from HSE06, in the bulk crystal, on HSE06's scale, with no like correction to the defect's levels": {"known_error": "G₀W₀'s edges aren't shown to be better than the hybrids'. It has no vertex terms or vibrations, its gap of Si is 1.41 eV, or 26% over the 1.12 measured at room temperature, and a start from r²SCAN made seven crystals' gaps 6 to 15% narrower.", "In₀.₅Ga₀.₅As": {"valence": -0.53, "conduction": 0.14}}}, "lowest held charges as the Fermi level rises through the gap of In₀.₅Ga₀.₅As": {"HSE06": ["+1"], "HISS": ["+1"], "TASK": ["+1"], "r²SCAN": ["+1"]}, "charge_transition_levels": [{"charges": "+1/0", "eV": {"HSE06": 1.71, "HISS": 1.95, "TASK": 1.51, "r²SCAN": 1.4}, "against In₀.₅Ga₀.₅As": {"over the conduction edge": ["HSE06", "HISS", "TASK", "r²SCAN"]}, "in_HSE06": {"both_charges_can_be_the_lowest": false, "mass_weighted_distortion_angstrom_root_u": 13.6, "that without the shift of the whole In₀.₅Ga₀.₅As against the rest": 12.2, "note": "The two charges differ in their bonds, so the distortion and any relaxation energy include that rebonding, which may have a barrier.", "from the edges of In₀.₅Ga₀.₅As, eV": {"over_valence": 1.71, "under_conduction": -1.19}, "from the edges of amorphous Al₂O₃, eV": {"over_valence": 4.05, "under_conduction": 1.39}, "at the fixed atoms of charge 0": {"vertical_level_eV": 0.95, "relaxation_energy_eV": 0.77}, "eV in a cell of twice the area": 1.79}}, {"charges": "+1/−1", "eV": {"HSE06": 1.2, "HISS": 1.4, "TASK": 1.17, "r²SCAN": 0.94}, "against In₀.₅Ga₀.₅As": {"over the conduction edge": ["HSE06", "HISS", "TASK", "r²SCAN"]}, "in_HSE06": {"both_charges_can_be_the_lowest": true, "mass_weighted_distortion_angstrom_root_u": 12.8, "note": "The two charges differ in their bonds, so the distortion and any relaxation energy include that rebonding, which may have a barrier.", "from the edges of In₀.₅Ga₀.₅As, eV": {"over_valence": 1.2, "under_conduction": -0.68}, "from the edges of amorphous Al₂O₃, eV": {"over_valence": 3.54, "under_conduction": 1.9}, "eV in a cell of twice the area": 1.33}}, {"charges": "0/−1", "eV": {"HSE06": 0.69, "HISS": 0.85, "TASK": 0.84, "r²SCAN": 0.48}, "against In₀.₅Ga₀.₅As": {"over the conduction edge": ["HSE06", "HISS", "TASK", "r²SCAN"]}, "in_HSE06": {"both_charges_can_be_the_lowest": false, "mass_weighted_distortion_angstrom_root_u": 19.7, "that without the shift of the whole In₀.₅Ga₀.₅As against the rest": 17.6, "note": "The two charges differ in their bonds, so the distortion and any relaxation energy include that rebonding, which may have a barrier.", "from the edges of In₀.₅Ga₀.₅As, eV": {"over_valence": 0.69, "under_conduction": -0.17}, "from the edges of amorphous Al₂O₃, eV": {"over_valence": 3.03, "under_conduction": 2.41}, "eV in a cell of twice the area": 0.88}}], "U = E(q+1) + E(q−1) − 2E(q), in eV, by q": {"0": {"HSE06": -1.02, "HISS": -1.1, "TASK": -0.67, "r²SCAN": -0.92}}, "charge_states": [{"charge": "+1", "formation_energy_eV": {"HSE06": -0.69, "HISS": -0.84, "r²SCAN": -0.34}, "in_HSE06": {"net_spin_moment_mu_B": 0, "atoms": [{"atom": "H263", "bonds_angstrom": {"O112": 0.968}, "iao_charge": 0.4}, {"atom": "In99", "bonds_angstrom": {"O111": 2.152, "O105": 2.163, "As89": 2.546, "As96": 2.783}, "bond_angles_degrees": [83.6, 101.5, 110.6, 112.1, 112.4, 135.1], "iao_charge": 0.83, "iao_charge_in_the_clean_stack": 0.95}, {"atom": "O184", "bonds_angstrom": {"Al202": 1.729, "Al143": 1.784, "Al207": 1.845}, "bond_angles_degrees": [88.1, 128.9, 130.9], "iao_charge": -0.91, "iao_charge_in_the_clean_stack": -0.9}, {"atom": "O112", "bonds_angstrom": {"H263": 0.968, "Al180": 1.862, "Ga100": 1.951}, "bond_angles_degrees": [95.1, 102.9, 157.2], "iao_charge": -0.74, "iao_charge_in_the_clean_stack": -0.86}, {"atom": "Al143", "bonds_angstrom": {"O162": 1.716, "O105": 1.72, "O238": 1.761, "O184": 1.784}, "bond_angles_degrees": [87.0, 97.7, 104.6, 115.1, 122.6, 125.1], "iao_charge": 1.33, "iao_charge_in_the_clean_stack": 1.33}], "new_bonds_angstrom": {"O112–H263": 0.97, "Al143–O184": 1.78, "Al177–O209": 2.04}, "broken_bonds_angstrom": {"In99–O184": 3.04, "O112–Al143": 3.42}, "largest_move_of_a_host_atom_angstrom": {"within 5 Å": 1.19, "beyond": 0.51}, "included_correction_for_periodic_images_eV": 0.06, "near_atoms_angstrom": {"H263": [-0.64, -0.02, -0.29], "O235": [0.67, 1.13, 0.76], "O112": [-1.55, 0.25, -0.1], "Al180": [-1.09, 1.5, 1.2], "Al177": [2.13, 0.05, 0.85], "O106": [2.1, -1.14, -0.53], "O173": [1.62, -1.13, 2.17], "In101": [0.76, 2.77, -0.83], "Ga100": [-2.56, -0.52, -1.58], "In103": [1.09, -2.83, -1.24], "O113": [-1.07, 3.1, 0.48], "As92": [-0.93, -1.9, -2.72], "Al170": [0.67, -2.61, 2.25], "O116": [3.41, 1.02, -0.18], "O115": [0.59, -3.5, 0.69], "O211": [-2.21, 1.29, 2.65], "Ga104": [3.34, -0.21, -1.62], "O238": [-3.26, -0.95, 1.71], "O105": [-4.03, -1.46, -0.88], "Al143": [-4.66, -0.98, 0.65], "Al207": [5.31, -0.87, 2.33], "O162": [5.81, 0.03, 0.8], "As96": [4.94, -1.93, -2.49], "In99": [-4.92, -3.4, -1.21], "O184": [-5.6, -2.23, 1.51], "As89": [-3.57, -4.82, -2.85], "Al202": [-5.07, -3.76, 2.11], "O111": [-4.82, -4.6, 0.58]}}, "change of HSE06's formation energy in a cell of twice the area, eV": -0.14, "higher_forms_without_the_electronic_search": {"r²SCAN": [{"eV_higher": 0.25, "net_spin_moment_mu_B": 0, "new_bonds_angstrom": {"Al143–O184": 1.8, "Al177–O209": 1.94, "O235–H263": 0.99}, "broken_bonds_angstrom": {"In99–O184": 3.01, "O112–Al143": 3.29}}, {"eV_higher": 0.31, "net_spin_moment_mu_B": 0, "new_bonds_angstrom": {"Al177–O209": 1.96, "O235–H263": 0.97}, "broken_bonds_angstrom": {"In101–O235": 3.04}}, {"eV_higher": 0.74, "net_spin_moment_mu_B": 0, "new_bonds_angstrom": {"O106–H263": 0.98}}]}}, {"charge": "0", "formation_energy_eV": {"HSE06": 1.02, "HISS": 1.11, "r²SCAN": 1.06}, "in_HSE06": {"net_spin_moment_mu_B": 1, "atoms": [{"atom": "H263", "bonds_angstrom": {"O235": 0.965}, "iao_charge": 0.38}, {"atom": "In101", "bonds_angstrom": {"O108": 2.262, "O113": 2.341, "As90": 2.738, "As95": 2.845}, "bond_angles_degrees": [87.9, 88.0, 97.5, 115.9, 126.0, 141.1], "iao_charge": 0.67, "iao_charge_in_the_clean_stack": 0.93}, {"atom": "O235", "bonds_angstrom": {"H263": 0.965, "Al180": 1.901, "Al177": 2.226}, "bond_angles_degrees": [90.8, 104.7, 164.4], "iao_charge": -0.78, "iao_charge_in_the_clean_stack": -0.89}], "new_bonds_angstrom": {"Al177–O209": 1.96, "O235–H263": 0.96}, "broken_bonds_angstrom": {"In101–O235": 3.04}, "largest_move_of_a_host_atom_angstrom": {"within 5 Å": 0.58, "beyond": 0.37}, "hirshfeld_spins": {"In101": 0.29, "As95": 0.08, "As90": 0.07, "O108": 0.06}, "hyperfine_couplings_MHz": [{"atom": "In101", "isotope": "In-115", "isotropic": 7798.8, "principal_values": [7781.8, 7783.9, 7830.8]}, {"atom": "As95", "isotope": "As-75", "isotropic": 532.9, "principal_values": [513.5, 515.7, 569.5]}, {"atom": "As90", "isotope": "As-75", "isotropic": 367.9, "principal_values": [348.7, 352.0, 403.1]}, {"atom": "Ga82", "isotope": "Ga-69", "isotropic": 154.4, "principal_values": [149.1, 150.8, 163.3]}], "localised_orbitals": [{"eV": 1.06, "spin": "up", "filling": 1.0, "share_on_the_near_atoms": 0.38, "largest_shares": {"In101": 0.26, "As95": 0.1, "As90": 0.07, "O108": 0.06}}], "included_correction_for_periodic_images_eV": -0.02, "near_atoms_angstrom": {"H263": [0.0, 0.0, 0.0], "O235": [0.18, 0.59, 0.74], "Al180": [-1.49, 1.45, 1.08], "O106": [2.07, -1.12, -0.61], "Al177": [2.28, -0.11, 0.85], "O112": [-2.66, 0.67, -0.01], "O173": [1.73, -1.23, 2.16], "Ga100": [-2.63, -0.26, -1.72], "In103": [1.03, -2.8, -1.27], "In101": [0.69, 3.09, -0.91], "O113": [-1.14, 3.07, 0.55], "As92": [-0.94, -1.7, -2.7], "Al170": [0.69, -2.66, 2.25], "O116": [3.42, 0.99, -0.17], "O115": [0.6, -3.51, 0.67], "Ga104": [3.27, -0.12, -1.73], "O211": [-2.32, 1.28, 2.71], "As95": [1.95, 1.49, -2.89], "O108": [2.54, 4.16, -0.18], "As90": [-1.02, 3.98, -2.86]}}, "change of HSE06's formation energy in a cell of twice the area, eV": -0.07, "higher_forms_without_the_electronic_search": {"r²SCAN": [{"eV_higher": 0.27, "net_spin_moment_mu_B": 1, "new_bonds_angstrom": {"O106–H263": 0.97}, "broken_bonds_angstrom": {"Ga104–O106": 2.83}}]}}, {"charge": "−1", "formation_energy_eV": {"HSE06": 1.71, "HISS": 1.96, "r²SCAN": 1.55}, "in_HSE06": {"net_spin_moment_mu_B": 0, "atoms": [{"atom": "H263", "bonds_angstrom": {"O173": 0.997}, "iao_charge": 0.38}, {"atom": "In99", "bonds_angstrom": {"O105": 2.137, "O111": 2.169, "As89": 2.543, "As96": 2.73}, "bond_angles_degrees": [85.3, 101.1, 108.8, 113.1, 114.2, 133.5], "iao_charge": 0.81, "iao_charge_in_the_clean_stack": 0.95}, {"atom": "O184", "bonds_angstrom": {"Al202": 1.712, "Al143": 1.786, "Al207": 1.84}, "bond_angles_degrees": [88.4, 128.8, 134.1], "iao_charge": -0.92, "iao_charge_in_the_clean_stack": -0.9}, {"atom": "In103", "bonds_angstrom": {"O115": 2.181, "O173": 2.371, "Ga104": 2.703, "As93": 2.725, "As92": 2.744}, "iao_charge": 0.51, "iao_charge_in_the_clean_stack": 0.8}, {"atom": "O106", "bonds_angstrom": {"Al174": 1.778, "Al177": 1.781, "Al170": 1.825}, "bond_angles_degrees": [109.5, 120.3, 130.2], "iao_charge": -0.9, "iao_charge_in_the_clean_stack": -0.85}, {"atom": "Ga104", "bonds_angstrom": {"O116": 1.988, "As95": 2.474, "As96": 2.548, "In103": 2.703}, "bond_angles_degrees": [87.2, 98.0, 108.2, 110.8, 123.0, 129.1], "iao_charge": 0.24, "iao_charge_in_the_clean_stack": 0.61}, {"atom": "O112", "bonds_angstrom": {"Al180": 1.739, "Ga100": 1.809}, "bond_angles_degrees": [162.1], "iao_charge": -0.87, "iao_charge_in_the_clean_stack": -0.86}, {"atom": "Al143", "bonds_angstrom": {"O105": 1.719, "O162": 1.732, "O238": 1.776, "O184": 1.786}, "bond_angles_degrees": [84.9, 94.0, 105.4, 116.3, 121.0, 128.6], "iao_charge": 1.33, "iao_charge_in_the_clean_stack": 1.33}], "new_bonds_angstrom": {"In103–Ga104": 2.7, "In103–O173": 2.37, "O106–Al170": 1.82, "O106–Al174": 1.78, "Al143–O184": 1.79, "O173–H263": 1.0}, "broken_bonds_angstrom": {"In99–O184": 3.15, "In103–O106": 3.85, "Ga104–O106": 3.99, "O112–Al143": 3.27, "O173–Al174": 4.16}, "largest_move_of_a_host_atom_angstrom": {"within 5 Å": 3.02, "beyond": 0.56}, "included_correction_for_periodic_images_eV": 0.03, "near_atoms_angstrom": {"H263": [-0.53, -0.64, 0.15], "O173": [0.32, -1.1, 0.39], "O235": [0.45, 1.49, 0.89], "Al177": [1.54, 0.13, 0.94], "O112": [-1.78, 0.38, -0.12], "Al180": [-1.37, 1.61, 1.04], "Ga100": [-2.52, -0.48, -1.53], "In101": [0.62, 2.87, -0.81], "O106": [1.8, -1.03, 2.27], "In103": [1.24, -2.6, -1.2], "O116": [3.08, 0.56, 0.11], "Al170": [0.71, -2.47, 2.06], "Ga104": [3.06, -0.62, -1.49], "As92": [-0.97, -1.95, -2.69], "O113": [-1.35, 3.25, 0.4], "As95": [1.98, 1.25, -2.7], "O211": [-2.31, 1.38, 2.62], "O115": [0.77, -3.65, 0.65], "O238": [-3.27, -0.93, 1.72], "O105": [-4.03, -1.49, -0.89], "Al174": [2.98, -0.66, 3.56], "Al143": [-4.66, -0.97, 0.62], "O162": [5.71, -0.07, 0.71], "As93": [2.09, -4.81, -2.54], "As96": [4.94, -2.01, -2.49], "Al207": [5.38, -0.83, 2.39], "In99": [-4.91, -3.41, -1.27], "O184": [-5.54, -2.2, 1.58], "Al202": [-5.0, -3.75, 2.09], "O111": [-4.81, -4.58, 0.55], "As89": [-3.58, -4.86, -2.87]}}, "change of HSE06's formation energy in a cell of twice the area, eV": 0.12, "higher_forms_without_the_electronic_search": {"r²SCAN": [{"eV_higher": 0.07, "net_spin_moment_mu_B": 0, "new_bonds_angstrom": {"O112–H263": 0.97, "Al143–O184": 1.8}, "broken_bonds_angstrom": {"In99–O105": 3.34, "In99–O184": 3.23, "O112–Al143": 3.42}}, {"eV_higher": 0.21, "net_spin_moment_mu_B": 0, "new_bonds_angstrom": {"In101–Al177": 2.93, "Al143–O184": 2.03, "O235–H263": 0.97}, "broken_bonds_angstrom": {"In99–O184": 2.89, "In101–O113": 2.72, "In101–O235": 3.19}}, {"eV_higher": 0.37, "net_spin_moment_mu_B": 0, "new_bonds_angstrom": {"In103–H263": 2.06, "Al170–H263": 1.89}}, {"eV_higher": 0.63, "net_spin_moment_mu_B": 0, "new_bonds_angstrom": {"Al143–O184": 2.12, "Al177–O209": 1.86, "O235–H263": 0.96}, "broken_bonds_angstrom": {"In99–O184": 2.84, "In101–O113": 2.7, "In101–O235": 2.89, "Al177–O235": 3.04}}, {"eV_higher": 0.74, "net_spin_moment_mu_B": 0, "new_bonds_angstrom": {"As95–H263": 1.53, "Al143–O184": 2.06}, "broken_bonds_angstrom": {"As95–In101": 3.39, "In99–O184": 2.83, "In101–O108": 2.55, "In101–O235": 2.78}}, {"eV_higher": 1.21, "net_spin_moment_mu_B": 0, "new_bonds_angstrom": {"As92–H263": 1.55, "Al143–O184": 2.02}, "broken_bonds_angstrom": {"Ga84–As92": 2.92, "In99–O184": 2.96}}]}}], "agreement_of_the_functionals": {"formation_energies_of_one_sign": "3 of 3"}, "run_times": ["r²SCAN relaxation in our DFT code, 29 runs (262 to 263 atoms): 164 to 1,505 s each on 16 vCPUs (AMD EPYC, AMD EPYC 9755, Intel Xeon, Intel Xeon 6975P-C, Intel Xeon Platinum 8488C).", "search of the defect's forms with the learned potential PET-MAD, 2 runs (263 atoms): 497 to 799 s each on 16 vCPUs (AMD EPYC, Intel Xeon).", "r²SCAN single point with a search for lower states in our DFT code, 5 runs (262 to 263 atoms): 114 to 388 s each on 32 vCPUs (AMD EPYC, Intel Xeon).", "r²SCAN rough single points on the proposed forms in our DFT code, 8 runs (263 atoms): 131 to 497 s each on 16 vCPUs (AMD EPYC, AMD EPYC 9755, Intel Xeon).", "relaxations with a learned potential, and not DFT, 6 runs (263 atoms): 11 to 16 s each on one shared H100.", "HSE06 relaxation in our DFT code, 5 runs (262 to 263 atoms): 255 to 1,613 s each on 32 vCPUs (AMD EPYC, Intel Xeon).", "HSE06 single point with a search for lower states in our DFT code (262 atoms): 55 s on one H200.", "HSE06 single point with a search for lower states in our DFT code, 4 runs (263 atoms): 54 to 68 s each on one H100.", "HISS single point with a search for lower states in our DFT code, 4 runs (262 to 263 atoms): 69 to 74 s each on one H100.", "TASK single point with a search for lower states in our DFT code, 3 runs (263 atoms): 16 to 19 s each on one H100.", "TASK single point with a search for lower states in our DFT code (262 atoms): 143 s on 32 vCPUs (AMD EPYC).", "r²SCAN relaxation in our DFT code (262 atoms): 22 s on one H100.", "HSE06 relaxation in our DFT code (524 atoms): 81 s on one H200.", "HSE06 relaxation in our DFT code, 3 runs (525 atoms): 69 to 241 s each on one H100."]}